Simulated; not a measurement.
{"formula": "VO2", "space_group": "C2/c", "property": "spontaneous polarisation and its reversal", "method": {"name": "the symmetry of the structure as r²SCAN+U (U = 1 eV on V) relaxed it, within 0.03 Å", "program": "dft", "known_error": "A shallow polar well can be lost in this method, as that of SbSI, a real ferroelectric, was in our tests."}, "notes": ["The remaining notes are on the crystal's structure and ground state.", "r²SCAN+U can choose the wrong magnetic order, or give one to a crystal that really has none.", "A U can give moments to a compound with one d electron that really has none, as it does the metal SrVO₃, and VO₂, whose ions really pair."], "caution": "The crystal's structure or ground state is in some doubt; see the notes after the results.", "values": {"spontaneous_polarisation_μC_per_cm2": 0}, "structure": {"cell": {"a": 5.517, "b": 8.229, "c": 8.998, "beta": 94.74}, "sites": [["V", "4e", 0, 0.2476, 0.25], ["V", "8f", 0.2442, 0.0624, 0.485], ["O", "8f", 0.0698, 0.0801, 0.1107], ["O", "8f", 0.0889, 0.4232, 0.1098], ["O", "8f", 0.2085, 0.2397, 0.6355]], "relaxed_in": "r²SCAN+U (U = 1 eV on V)", "starting_structure": "a calculated one from the Alexandria database"}, "ground_state": {"method": "r²SCAN+U", "program": "dft", "energy_above_hull_meV_per_atom": 66, "magnetic_order": "ferromagnetic"}, "notes_on_the_results": {"notes": ["The polar starting structure relaxes into one that isn't polar, and so has nothing to reverse.", "The remaining notes are on the crystal's structure and ground state.", "The crystal's relaxation began in space group P1 with 18 atoms in the primitive cell, and ended within 0.03 Å of the higher symmetry of space group C2/c.", "The crystal lies 66 meV per atom above another structure of this formula, one from our own calculations in space group P2_1/c.", "Another structure of this formula, a measured one (COD 3000344) in space group P2_1/c, lies 57 meV per atom below the crystal."]}}